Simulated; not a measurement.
{"formula": "Ir3In2Sn2", "space_group": "C2/m", "property": "electric field gradients and quadrupole couplings", "method": {"name": "r²SCAN", "program": "dft", "known_error": "These runs use's own PAW data, which differ from the ground state's."}, "notes": ["The gradients are for atoms at rest. Vzz is the tensor's principal value of largest size. A coupling is the size of eQVzz/h, for the isotope's tabulated quadrupole moment Q (Stone, IAEA, INDC(NDS)-0833, 2021). A site's number counts its element's sites in the structure's order.", "Spin–orbit coupling is left out, which can move the gradients at and beside Ir, In and Sn. In our tests it moved some heavy elements' by next to nothing, and Bi's in Bi₂Se₃ by over half."], "caution": "Some of these results are doubtful; see the notes after them.", "values": {"sites": {"Ir1": {"Vzz_1e21_V_per_m2": -15.3, "asymmetry": 0.85, "Vzz_axis": "towards a neighbouring Ir", "isotope": "191Ir", "quadrupole_coupling_size_MHz": 301, "highest_NQR_line_MHz": 168}, "Ir2": {"Vzz_1e21_V_per_m2": 6.42, "asymmetry": 0.65, "Vzz_axis": "at 89° to its shortest bond (to Ir)", "isotope": "191Ir", "quadrupole_coupling_size_MHz": 127, "highest_NQR_line_MHz": 67.6}, "In": {"Vzz_1e21_V_per_m2": -19.3, "asymmetry": 0.25, "isotope": "115In", "quadrupole_coupling_size_MHz": 359, "highest_NQR_line_MHz": 59.6}, "Sn": {"Vzz_1e21_V_per_m2": 9.91, "asymmetry": 0.88}}}, "structure": {"cell": {"a": 12.616, "b": 4.229, "c": 5.516, "beta": 107.25}, "sites": [["Ir", "2a", 0, 0, 0], ["Ir", "4i", 0.2161, 0, 0.3474], ["In", "4i", 0.1773, 0, 0.8251], ["Sn", "4i", 0.4352, 0, 0.6864]], "relaxed_in": "r²SCAN", "starting_structure": "a calculated one from the Alexandria database"}, "ground_state": {"method": "r²SCAN", "program": "dft", "energy_above_hull_meV_per_atom": 114, "magnetic_order": "none"}, "notes_on_the_results": {"notes": ["By Löwdin's projections in the DFT code, Ir1's d orbitals hold 8.22 electrons, and dxy + dx²−y² − (dxz + dyz)/2 − dz² is +0.14, with z along the axis of Vzz; Ir2's d orbitals hold 8.12 electrons, and dxy + dx²−y² − (dxz + dyz)/2 − dz² is −0.16, with z along the axis of Vzz. These counts move charge from anions to cations, so they compare only between sites with like neighbours, and to about 0.03 electron. A positive imbalance makes Vzz more positive, but uneven p orbitals, which aren't counted, often outweigh it.", "The gradient at Ir1 and Ir2 is less sure than the known error says.", "At In and Sn, a coarser mesh of k-points may change the gradient by up to a quarter, or by 0.04 × 10²¹ V/m² where it is small.", "Where the asymmetry is near 1, Vzz's sign and axis say little."]}, "run_times": {"this_property": ["r²SCAN single point with electric field gradients (7 atoms, 3,087 k-points): 63 s on 16 vCPUs (Intel Xeon).", "r²SCAN single point with electric field gradients on a coarser k-mesh as a check (7 atoms, 1,350 k-points): 56 s on 4 vCPUs (Intel Xeon).", "r²SCAN single point (7 atoms, 720 k-points): 14 s on 16 vCPUs (AMD EPYC).", "Together these used 24 vCPU-minutes."]}}